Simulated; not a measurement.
{"formula": "BaLa2S4", "space_group": "Pnma", "property": "surface energy and band edges", "of": {"face": "(1 0 0)", "termination": "Ba, with S at 0.46 Å beneath it as cut"}, "method": {"name": "r²SCAN+rVV10 on a slab, with HSE06 for the band edges that are marked so", "program": "dft", "known_error": "In our tests on ten faces, ionisation energies were on average 0.4 eV off in HSE06 and 0.8 in r²SCAN, and up to 1.1 and 1.7 too low (MgO), and seven faces' affinities 0.3 and 0.4 eV off on average, and up to 0.9 and 1.2; the surface energy is untested."}, "notes": ["The cut isn't flat, but goes round some atoms.", "The cut breaks 9.3 Ba–S (3.20 to 3.43 Å) and 6.2 La–S (2.80 to 3.36 Å) bonds per nm², for the two new faces together.", "The slab is bare and stoichiometric. A learned potential (PET-OMat) chose its cut and starting positions, from which r²SCAN+rVV10 relaxed it, with its middle held. A reconstruction may have been missed.", "The remaining notes are on the crystal's structure and ground state.", "The gap in r²SCAN+rVV10 is typically 20 to 30% too narrow, by our tests."], "structure": {"cell": {"a": 11.976, "b": 4.318, "c": 14.998}, "sites": [["Ba", "4c", 0.236, 0.25, 0.1559], ["La", "4c", 0.3951, 0.25, 0.3995], ["La", "4c", 0.4379, 0.25, 0.8888], ["S", "4c", -0.0037, 0.25, 0.2815], ["S", "4c", 0.1503, 0.25, 0.5085], ["S", "4c", 0.2253, 0.25, 0.8116], ["S", "4c", 0.4406, 0.25, 0.5855]], "relaxed_in": "r²SCAN+rVV10", "starting_structure": "a calculated one from the Alexandria database", "slab": {"atoms": 56, "thickness_A": 24.0, "surface_cell": {"a": 4.32, "b": 15.0, "gamma": 90.0}}}, "values": {"surface_energy_J_per_m2": 0.79, "ionisation_energy_eV": 4.48, "electron_affinity_eV": 2.29, "ionisation_energy_hse06_eV": 4.78, "electron_affinity_hse06_eV": 2.06, "gap_at_face_eV": 2.2, "tensile_surface_stress_averaged_over_directions_N_per_m": 0.5, "outer_atoms_move_out_from_slab_middle_A": {"Ba": -0.27}}, "ground_state": {"method": "r²SCAN+rVV10", "program": "dft", "energy_above_hull_meV_per_atom": 0, "magnetic_order": "none"}, "run_times": {"this_property": ["The learned potential PET-OMat, first guess at the structure, which DFT may not use (28 atoms): 11 s on 4 vCPUs (AMD EPYC).", "The learned potential PET-OMat, screening and relaxations of candidate slabs, 4 runs: from 70 s (at most 128 atoms, 1 face) to 7.7 min (at most 128 atoms, 13 faces) on 16 vCPUs (AMD EPYC), summing to 14 min.", "r²SCAN+rVV10 relaxation in a fixed cell, 6 runs (cell with vacuum): from 22 s (28 atoms, 8 k-points, 5 steps) to 2.5 min (84 atoms, 4 k-points, 6 steps) on 16 vCPUs, summing to 6.8 min.", "r²SCAN+rVV10 single point, 5 runs (28 atoms): from 24 s (20 k-points) to 39 s (10 k-points, cell with vacuum) on 4 vCPUs, summing to 2.4 min.", "r²SCAN+rVV10 single point, 7 runs: from 14 s (28 atoms, 30 k-points) to 76 s (56 atoms, 10 k-points, cell with vacuum) on 16 vCPUs, summing to 3.9 min.", "r²SCAN+rVV10 single point with band energies, 3 runs (cell with vacuum): from 94 s to 7.5 min (both of those: 56 atoms, 10 k-points, bands at 21 k-points) on 16 vCPUs, summing to 11 min.", "r²SCAN+rVV10 single point with band energies (28 atoms, 12 k-points, bands at 1 k-point): 25 s on 4 vCPUs (Intel Xeon).", "HSE06 single point with band energies (28 atoms, 12 k-points, bands at 1 k-point): 31 s on 32 vCPUs (AMD EPYC).", "HSE06 single point, 3 runs (cell with vacuum): from 32 s (28 atoms, 3 k-points) to 2.0 min (56 atoms, 3 k-points) on 16 vCPUs (AMD EPYC), summing to 3.4 min.", "Together these used 11 vCPU-hours.", "These runs were for 3 cuts of its faces together."]}}